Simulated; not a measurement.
{"formula": "Na3Mg2NpSe6", "space_group": "C2/m", "property": "magnetic ordering temperature, exchange couplings and magnons", "method": {"name": "r²SCAN fit to collinear orders' energies, with a classical Monte Carlo", "program": "The DFT code and UppASD 6.0.2", "known_error": "Our tests had too few crystals with such spins to give its error."}, "notes": ["These values belong to the calculated collinear order, which may well not be the real one, and another order would have others.", "The couplings are from the energies of collinear orders, with the relaxed crystal held. 10 runs were made, in cells of up to 24 atoms. The k-meshes have 40 to 48 points.", "The Curie–Weiss temperature is much rougher than an ordering temperature, and can have the wrong sign where couplings compete.", "With the same couplings, quantum spins S would have mean-field and Curie–Weiss temperatures (S + 1)/S times as large as these classical ones.", "The remaining notes are on the crystal's structure and ground state.", "A partly filled 5f shell has several states in r²SCAN, and a calculation can end in one that is up to 0.1 eV per atom above the lowest, with another gap and another ranking of the magnetic orders.", "The ground state's moments on neptunium are the spins alone, without the orbital moments that spin–orbit coupling brings. The real moments on neptunium, and their order, may be quite different, or they may vanish.", "r²SCAN puts the filled 5f levels of neptunium too high and the empty ones too low, so the real gap may be much wider than r²SCAN's.", "r²SCAN can choose the wrong magnetic order, or give one to a crystal that really has none."], "caution": "Some of these results are doubtful; see the notes after them.", "structure": {"cell": {"a": 6.878, "b": 11.912, "c": 7.313, "beta": 108.26}, "sites": [["Na", "2a", 0, 0, 0], ["Na", "4g", 0, 0.3335, 0], ["Mg", "4h", 0, 0.1667, 0.5], ["Np", "2d", 0, 0.5, 0.5], ["Se", "4i", 0.2415, 0, 0.7228], ["Se", "8j", 0.2409, 0.3335, 0.7237]], "relaxed_in": "r²SCAN", "starting_structure": "a calculated one from the Alexandria database"}, "values": {"neel_temperature_K": null}, "ground_state": {"method": "r²SCAN", "program": "dft", "energy_above_hull_meV_per_atom": 22, "magnetic_order": "antiferromagnetic"}, "notes_on_the_results": {"notes": ["Because of the f moments of Np, none of the figures below is given as a value.", "They are fitted to E = −Σ J e·e over pairs of unit vectors, so a positive J favours parallel spins. There are 5 couplings, out to 9.2 Å, which take in those of longer bonds. They have as many terms as there are energies, so nothing tests the fit. The spins are Np 2.0 μB, as their shares of the net moment when all are parallel. Spin–orbit coupling is left out, and the functional describes the f moments of Np badly, so what follows may be far from the truth.", "The chief couplings in meV, each with the first atom's number of such neighbours and how their spins lie: Np–Np −3.46 (4 at 6.88 Å, opposed), +1.42 (2 at 6.88 Å, parallel), +0.77 (2 at 7.31 Å, parallel), −0.72 (2 at 8.32 Å, parallel), 0.00 (4 at 9.22 Å, opposed).", "All of one atom's couplings add up to: Np +16.8 meV. In such a sum each counts as positive where it favours this order. In the model, parallel spins lie 14 meV per spin above this order, with the structure held.", "Cooled in UppASD, the model ends in a spiral or canted state, 0.03 meV per spin below this order. That gain is 0.3% of the cooled state's energy. In that state the Np–Np pairs at 7.31 Å that are parallel in this order have a mean cosine of +0.18, and the Np–Np pairs at 8.32 Å that are parallel in this order have a mean cosine of +0.01.", "In a classical Monte Carlo (UppASD) the cooled state orders at 33 K, against 65 K in mean field. That state isn't the collinear order that was calculated, but is nearly level with it and has no net moment either. In one direction its order has next to no stiffness, since its layers or chains are hardly coupled or since couplings cancel, and a lone layer or chain of such spins never quite orders. So the Monte Carlo's figure is only an estimate: the temperature at which the order spreads across the finite sample that was simulated, or across one of its layers. Whether and where the real crystal orders would depend on its anisotropy and on quantum fluctuations, which are left out. The Curie–Weiss temperature is −42 K for these classical spins."]}, "run_times": {"this_property": ["r²SCAN single point, 10 runs (24 atoms, spin-polarised): from 4.1 min (45 k-points) to 13 min (48 k-points) on 16 vCPUs, summing to 72 min.", "UppASD, classical Heisenberg Monte Carlo temperature scan with the model's ground state (2 spins and 14 couplings per cell, supercells of some thousands of spins): 54 s on 16 vCPUs (AMD EPYC).", "Together these used 19 vCPU-hours."]}}